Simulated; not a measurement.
{"formula": "Ba2ZnSc(BO3)3", "space_group": "P-1", "property": "spin–orbit splittings at the band edges", "method": {"name": "r²SCAN with spin–orbit coupling", "program": "dft", "known_error": "In our tests on 11 semiconductors with no atom heavier than tellurium, r²SCAN's split-off energies were typically 5% under the measured ones (in Carrier and Wei, arXiv:cond-mat/0403409), while its gaps are usually too narrow, and its spin splittings have had only one test against measurement (Sakano et al., arXiv:1205.3005)."}, "notes": ["The bands, and so the gap, were made self-consistent with spin–orbit coupling, with no atom moved.", "The crystal has an inversion, which with time reversal keeps every level twofold, so no band's spins are split.", "Coordinates of k are in the reciprocal axes of the conventional cell.", "The remaining notes are on the crystal's structure and ground state.", "The gap in r²SCAN is typically 20 to 30% too narrow, by our tests."], "structure": {"cell": {"a": 6.434, "b": 8.354, "c": 9.123, "alpha": 112.25, "beta": 103.51, "gamma": 102.35}, "sites": [["Ba", "2i", 0.0511, 0.3689, 0.2645], ["Ba", "2i", 0.2411, 0.9076, 0.2971], ["Zn", "2i", 0.4047, 0.2171, 0.0263], ["Sc", "2i", 0.3172, 0.3277, 0.6549], ["B", "2i", 0.1672, 0.9683, 0.6762], ["B", "2i", 0.2763, 0.521, 0.9852], ["B", "2i", 0.4477, 0.6885, 0.62], ["O", "2i", 0.0137, 0.1767, 0.4548], ["O", "2i", 0.1426, 0.3802, 0.8277], ["O", "2i", 0.1705, 0.0058, 0.8376], ["O", "2i", 0.2776, 0.548, 0.6088], ["O", "2i", 0.3091, 0.6998, 0.0104], ["O", "2i", 0.3273, 0.0759, 0.6454], ["O", "2i", 0.3716, 0.4823, 0.1155], ["O", "2i", 0.3857, 0.1902, 0.2266], ["O", "2i", 0.4559, 0.7055, 0.4767]], "relaxed_in": "r²SCAN", "starting_structure": "a calculated one from the Open Quantum Materials Database"}, "values": {"r²SCAN_gap_without_the_coupling_eV": 4.8, "r²SCAN_gap_with_the_coupling_eV": 4.8, "valence_top_at": "near k = (0.42, 0.08, 0.17)", "conduction_bottom_at": "Γ", "valence_spin_splitting_meV": 0, "valence_spin_splitting_coefficient_α_eV_Å": 0, "conduction_spin_splitting_meV": 0, "conduction_spin_splitting_coefficient_α_eV_Å": 0}, "ground_state": {"method": "r²SCAN", "program": "dft", "energy_above_hull_meV_per_atom": 0, "magnetic_order": "none"}, "notes_on_the_results": {"notes": ["Without the coupling, neither edge is a threefold level that lies clear of the other bands, so no split-off energy is given."]}, "run_times": {"this_property": ["r²SCAN+SOC single point with band energies (32 atoms, 36 k-points, with a search for the band edges over many further k-points): 47 s on 16 vCPUs (AMD EPYC)."]}}